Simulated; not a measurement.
{"formula": "Nb2Mn3Ga", "space_group": "C2", "property": "orbital make-up of the electronic states", "method": {"name": "r²SCAN, with Löwdin's projections of the states", "program": "our DFT code", "known_error": "In our tests on 61 crystals, our DFT code and VASP agreed within 0.05 eV on a centre and 1 point on a share nine times in ten, but another choice of orbitals often changes a share by 10 to 60% of itself, and typically moves a centre by 0.1 eV, or by 0.3 for an early metal's d and 0.7 for a metal's p."}, "notes": ["Our DFT code projects the states on free atoms' orbitals, made orthogonal by Löwdin's method, and our own script averages over energy, so counts and shares are approximate.", "A shell's centre is the mean energy of the middle 80% of its filled states, over all its element's atoms, and its marks are the means around their 10% and 90% points. Its count includes its share of the bonds, so a formally empty shell has one too.", "Energies are from the Fermi level, and states are counted down to −12 eV, or −17 for Nb 4d, Ga 4s and Ga 4p. A shell may have gaps between its marks, so its centre is a mean and needn't be a level. Weight in a distant band can pull a mark far out, and the centre too.", "Densities of states are of both spins, and are converged to about 5%, except beside narrow peaks and in dips. Those at the Fermi level are averaged over about 0.1 eV, so beside a steep edge they take in its tail.", "The rest of the states lies in shells that aren't named, such as most elements' outer s, or in no orbital, as between the atoms. Most metals' empty p shells aren't projected on, so their neighbours' counts and shares take in part of that weight.", "The remaining notes are on the crystal's structure and ground state.", "A non-collinear magnetic order, of which none was calculated, may be lower.", "r²SCAN can give a metal moments that are too large, or that the real one lacks, and can choose the wrong order.", "r²SCAN's large moments on Mn made several metals' volumes over 5% too large in our tests."], "structure": {"cell": {"a": 8.713, "b": 4.934, "c": 5.104, "beta": 125.3}, "sites": [["Nb", "4c", 0.1274, 0, 0.3753], ["Mn", "2a", 0, 0.4903, 0], ["Mn", "4c", 0.2487, 0.2174, 0.9894], ["Ga", "2b", 0, 0.4899, 0.5]], "relaxed_in": "r²SCAN", "starting_structure": "a calculated one from the Alexandria database"}, "values": {"filled_shells": {"Nb 4d": {"electrons_per_atom": 4.4, "centre_eV": -1.78, "lower_mark_eV": -4.3, "upper_mark_eV": -0.4}, "Mn 3d": {"electrons_per_atom": 5.6, "centre_eV": -2.76, "lower_mark_eV": -4.1, "upper_mark_eV": -0.8}, "Ga 4s": {"electrons_per_atom": 1.2, "centre_eV": -7.4, "lower_mark_eV": -8.6, "upper_mark_eV": -2.6}, "Ga 4p": {"electrons_per_atom": 2.7, "centre_eV": -3.27, "lower_mark_eV": -5.4, "upper_mark_eV": -0.9}}, "states_at_the_fermi_level_per_eV_per_atom": 0.76, "mean_states_per_eV_per_atom_in_ranges_from_the_fermi_level": {"−1.5 to 0 eV": 1.04, "−0.3 to 0 eV": 0.84, "0 to 0.3 eV": 0.57, "0 to 1.5 eV": 0.84}, "shares_at_the_fermi_level_percent": {"Mn 3d": 41, "Nb 4d": 40, "Ga 4p": 5, "Ga 4s": 1, "the rest": 13}, "states_at_the_fermi_level_per_eV_per_atom_of_its_element": {"Nb 4d": 0.92, "Mn 3d": 0.62, "Ga 4s": 0.037, "Ga 4p": 0.23}}, "ground_state": {"method": "r²SCAN", "program": "our DFT code", "energy_above_hull_meV_per_atom": 15, "magnetic_order": "antiferromagnetic"}, "notes_on_the_results": {"notes": ["Within 1.5 eV of the Fermi level the density of states, per eV and atom and averaged over about 0.1 eV, is highest (1.29) at +0.95 eV. Within 1.5 eV of the Fermi level it is lowest (0.43) at +0.30 eV.", "The remaining notes are on the crystal's structure and ground state.", "The crystal's relaxation began in space group R-3m with 6 atoms in the primitive cell, and didn't keep that symmetry."]}, "run_times": {"this_property": ["Our DFT code, r²SCAN single point with density of states (12 atoms, 245 k-points, 1,521-point k-mesh for the density of states, spin-polarised): 88 s on 16 vCPUs (AMD EPYC)."]}}